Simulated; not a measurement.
{"formula": "RaCa4Te5", "space_group": "C2/m", "property": "refractive index and optical absorption", "method": {"name": "r²SCAN with spin–orbit coupling, by independent particles, with the shift that would give HSE06's gap without the coupling, and without excitons, local fields or phonons", "program": "dft", "known_error": "In our tests it missed 15 measured gaps of compounds of Tl, Pb or Bi by 0.4 eV on average, mostly too low, and eight refractive indices were 4% too high."}, "notes": ["Each transition is smeared by 0.1 eV, which limits how well an onset is placed.", "The onsets share the error of HSE06's gap. In our tests on 150 semiconductors to which it gave 1 to 4 eV, HSE06 missed the measured gap by 0.3 eV on average, and was up to about 1 eV too narrow in ionic ones.", "The remaining notes are on the crystal's structure and ground state.", "Nearly all the compounds of Ra from which the hull is built are copies of like elements' compounds, so a missing competing phase is likelier than usual.", "The gap in r²SCAN+rVV10 is typically 20 to 30% too narrow, by our tests.", "With spin–orbit coupling a gap in r²SCAN+rVV10 is usually too narrow, so it needn't be nearer the real one than the gap without."], "structure": {"cell": {"a": 15.311, "b": 4.603, "c": 11.362, "beta": 119.51}, "sites": [["Ra", "2a", 0, 0, 0], ["Ca", "4i", 0.2018, 0, 0.7898], ["Ca", "4i", 0.4049, 0, 0.6006], ["Te", "2c", 0, 0, 0.5], ["Te", "4i", 0.2071, 0, 0.3183], ["Te", "4i", 0.3875, 0, 0.1122]], "relaxed_in": "r²SCAN+rVV10", "starting_structure": "a guess, made by putting other elements into another crystal's structure, with its cell estimated from like compounds, by learned potentials and a fit to DFT's volumes"}, "values": {"refractive_index_at_long_wavelengths": 2.41, "electronic_permittivity": 5.82, "refractive_index_at_589_nm": 2.61, "refractive_index_at_589_nm_by_polarisation": {"along b": 2.6, "at 52° from a": 2.61, "at 23° from c": 2.62}, "birefringence_at_long_wavelengths": 0.01, "birefringence_at_589_nm": 0.019, "abbe_number": null, "onset_of_direct_absorption_at_1_per_μm_eV": 2.81, "onset_above_band_gap_eV": 0.79, "onset_of_direct_absorption_at_10_per_μm_eV": 3.23, "direct_absorption_at_589_nm_per_μm": 0, "efficiency_of_an_ideal_solar_cell_0.5_μm_thick_by_direct_absorption_percent": 5.2}, "ground_state": {"method": "r²SCAN+rVV10", "program": "dft", "energy_above_hull_meV_per_atom": 42, "magnetic_order": "none"}, "notes_on_the_results": {"notes": ["Every transition is moved up by 0.38 eV, which without the coupling would make the least direct gap 2.82 eV, as in HSE06. The coupling narrows r²SCAN's least direct gap by 0.22 eV, to 2.22 eV, which the shift makes 2.59 eV. It narrows r²SCAN's band gap by 0.27 eV, and the same change turns the 2.29 eV in HSE06 into 2.02 eV.", "The polarisations' onsets lie close together: their spread, from where one reaches 1 per μm to where all do, is 0.03 eV.", "Up to 10 eV, the mean ε₂, smoothed by 0.1 eV, has a peak of 9.1 at 5.4 eV.", "The mean index rises by 0.1969 from 656 to 486 nm, for an Abbe number of 8.2, which doesn't count, since the crystal absorbs at or near those wavelengths.", "Sunlight (AM1.5G) offers 14.2 mA/cm² above the band gap of 2.02 eV, of which a film 500 nm thick on a mirror, with no reflection at its front, absorbs 3.3 by direct transitions. With only the radiative loss of a perfect absorber with that gap, a film's efficiency would be 5.2%. With so indirect a gap a real film also absorbs with a phonon's help, as silicon does, and could be far more efficient.", "Without the coupling, by the same functional and shift, absorption would reach 1 per μm at 3.00 eV, which is 0.71 eV above its band gap of 2.29 eV; the index at 589 nm would be 2.59; a film's efficiency would be 3.7%."]}, "run_times": {"this_property": ["r²SCAN single point, 2 runs (10 atoms): 22 s (30 k-points) and 41 s (108 k-points) on 4 vCPUs (Intel Xeon).", "r²SCAN single point with band energies (10 atoms, 30 k-points, bands at 64 k-points): 13 s on 16 vCPUs (AMD EPYC).", "r²SCAN single point with band energies, 3 runs (10 atoms, 30 k-points): from 28 s (bands at 10 k-points) to 35 s (bands at 36 k-points) on 4 vCPUs (Intel Xeon), summing to 97 s.", "HSE06 single point with band energies (10 atoms, 30 k-points, bands at 6 k-points): 26 s on 32 vCPUs (Intel Xeon).", "r²SCAN+SOC single point with band energies (10 atoms, 30 k-points, with a search for the band edges over many further k-points): 8.2 min on 16 vCPUs (Intel Xeon).", "r²SCAN+SOC single point with independent-particle optics (10 atoms, 108 k-points, 864-point k-mesh for the optics, 170 empty bands): 48 min on 32 vCPUs (Intel Xeon).", "r²SCAN single point with independent-particle optics (10 atoms, 108 k-points, 864-point k-mesh for the optics, 85 empty bands): 3.2 min on 16 vCPUs (Intel Xeon).", "r²SCAN single point with independent-particle optics (10 atoms, 54 k-points, 85 empty bands, k·p interpolation between the k-points): 27 min on 4 vCPUs (Intel Xeon).", "Together these used 31 vCPU-hours."]}}